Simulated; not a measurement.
{"formula": "NbV2Ga4", "space_group": "I4/mmm", "property": "orbital make-up of the electronic states", "method": {"name": "r²SCAN, with Löwdin's projections of the states", "program": "our DFT code", "known_error": "In our tests on 61 crystals, our DFT code and VASP agreed within 0.05 eV on a centre and 1 point on a share nine times in ten, but another choice of orbitals often changes a share by 10 to 60% of itself, and typically moves a centre by 0.1 eV, or by 0.3 for an early metal's d and 0.7 for a metal's p."}, "notes": ["Our DFT code projects the states on free atoms' orbitals, made orthogonal by Löwdin's method, and our own script averages over energy, so counts and shares are approximate.", "A shell's centre is the mean energy of the middle 80% of its filled states, over all its element's atoms, and its marks are the means around their 10% and 90% points. Its count includes its share of the bonds, so a formally empty shell has one too.", "Energies are from the Fermi level, and states are counted down to −17 eV. A shell may have gaps between its marks, so its centre is a mean and needn't be a level. Weight in a distant band can pull a mark far out, and the centre too.", "Densities of states are of both spins, and are converged to about 5%, except beside narrow peaks and in dips. Those at the Fermi level are averaged over about 0.1 eV, so beside a steep edge they take in its tail.", "The rest of the states lies in shells that aren't named, such as most elements' outer s, or in no orbital, as between the atoms. Most metals' empty p shells aren't projected on, so their neighbours' counts and shares take in part of that weight."], "caution": "The crystal's structure or ground state is in some doubt; see the notes after the results.", "structure": {"cell": {"a": 6.37, "c": 5.167}, "sites": [["Nb", "2a", 0, 0, 0], ["V", "4d", 0, 0.5, 0.25], ["Ga", "8h", 0.3016, 0.3016, 0]], "relaxed_in": "r²SCAN", "starting_structure": "a calculated one from the Alexandria database"}, "values": {"filled_shells": {"Nb 4d": {"electrons_per_atom": 4.4, "centre_eV": -1.97, "lower_mark_eV": -5.9, "upper_mark_eV": -0.4}, "V 3d": {"electrons_per_atom": 4.0, "centre_eV": -1.96, "lower_mark_eV": -4.5, "upper_mark_eV": -0.7}, "Ga 4s": {"electrons_per_atom": 1.0, "centre_eV": -7.49, "lower_mark_eV": -10.4, "upper_mark_eV": -3.4}, "Ga 4p": {"electrons_per_atom": 2.3, "centre_eV": -3.9, "lower_mark_eV": -8.5, "upper_mark_eV": -1.4}}, "states_at_the_fermi_level_per_eV_per_atom": 0.43, "mean_states_per_eV_per_atom_in_ranges_from_the_fermi_level": {"−1.5 to 0 eV": 0.56, "−0.3 to 0 eV": 0.43, "0 to 0.3 eV": 0.35, "0 to 1.5 eV": 0.63}, "shares_at_the_fermi_level_percent": {"V 3d": 45, "Nb 4d": 39, "Ga 4p": 9, "Ga 4s": 3, "the rest": 3}, "states_at_the_fermi_level_per_eV_per_atom_of_its_element": {"Nb 4d": 1.19, "V 3d": 0.68, "Ga 4s": 0.02, "Ga 4p": 0.07}}, "ground_state": {"method": "r²SCAN", "program": "our DFT code", "energy_above_hull_meV_per_atom": 0, "magnetic_order": "antiferromagnetic"}, "notes_on_the_results": {"notes": ["Within 1.5 eV of the Fermi level the density of states, per eV and atom and averaged over about 0.1 eV, is highest (1.29) at the upper end of that range. Within 1.5 eV of the Fermi level it is lowest (0.17) at −0.40 eV.", "The remaining notes are on the crystal's structure and ground state.", "Only some starts reach its moments, and DFT often gives such a metal moments that the real one lacks, so this one's may not be real."]}, "run_times": {"this_property": ["Our DFT code, r²SCAN single point with density of states (14 atoms, 252 k-points, 1,573-point k-mesh for the density of states, spin-polarised): 41 s on 16 vCPUs (AMD EPYC)."]}}